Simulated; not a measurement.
{"material": "amorphous SiO₂/largely crystalline HfO₂ with an oxide layer of 75% Sn and 25% Mo", "family": "dipole layers between amorphous silica and largely crystalline hafnia", "design": {"dopant": "Sn", "codopant": "Mo", "share": 25}, "added_cations_1e14_per_cm2": {"Mo": 1.81, "Sn": 5.44}, "method": "Learned potentials made this structure. NEP89 quenched the two films, and PET-MAD relaxed them, and then, with every mass set to 25 u, melted the middle of the stack at 5000 K, held it at 3200 K for 4.5 ps, cooled it to 1400 K in 9 ps and then to 100 K, and relaxed it. r²SCAN at 500 eV (PAW, Γ point, dipole correction) then relaxed it for up to 12 steps, towards 0.12 eV/Å. Atoms tagged 0 stayed where the potentials put them, and those tagged 2 moved as one body. The undoped stacks' and crystalline oxides' values were calculated beforehand in the DFT code, with the same PAW files. A threshold shift is the vacuum step of a blank, which is the same stack with a layer of HfO₂, less this stack's.", "check_against_measurements": "This method missed its check: for six elements, differences between mean shifts were 0.32 V off, where 0.25 was allowed and predicting no change gives 0.44. That supports a large change's direction, and not its size. The other quantities are unchecked. No measured shift was compared for Mo. No measured shift was compared for Sn.", "limits": "There is no silicon channel, gate metal or fixed charge, and the layer was put at the interface by hand. The potentials have no explicit long-range electrostatics. PET-MAD's energies favour large dipoles more than r²SCAN's do, so it probably exaggerates differences between layers. The slab's free faces can set its gap. The melt's height is fixed by an assumed volume for each oxide, which the added thickness mostly repeats.", "note": "This is one small glass. Its step scatters from glass to glass by 0.6 to 1.2 V, depending on the layer, so only the mean of many is a prediction. A state's shares are as the DFT code divides it among the atoms, and another division would give other shares.", "zero_of_the_shifts": "The blank only adds HfO₂ to HfO₂, which should shift nothing, yet its vacuum step lies 0.26 ± 0.05 V from that of the stack with no layer, for an unknown cause. So the zero of these shifts is unsure by about that much, and those from the blank were mostly more negative than the measured ones. This layer's mean shift is negative from the blank and positive from the stack with no layer, so the calculation doesn't show which way it moves a threshold.", "threshold_shift_of_all_cells_V": {"mean": -0.128, "standard_error": 0.074, "cells": 120, "mean_from_the_stack_with_no_layer": 0.146}, "r2SCAN": {"vacuum_step_hafnia_less_silica_eV": -0.661, "slab_gap_eV": 2.096, "highest_filled_state_shares": {"O": 0.96, "Si": 0.0, "Hf": 0.04, "Sn": 0.0, "Mo": 0.0}, "lowest_empty_state_shares": {"O": 0.4, "Si": 0.0, "Hf": 0.03, "Sn": 0.12, "Mo": 0.45}, "threshold_shift_V": -0.677, "largest_force_left_eV_per_angstrom": 0.063, "dopants": {"Mo": {"effective_coordination_number": 3.77, "oxygen_bond_angstrom": 1.774, "share_of_its_oxygens_on_Si": 0.11, "share_of_its_oxygens_on_Hf": 0.44}, "Sn": {"effective_coordination_number": 5.09, "oxygen_bond_angstrom": 2.021, "share_of_its_oxygens_on_Si": 0.21, "share_of_its_oxygens_on_Hf": 0.71}}, "Si_O_Si_bridges": 44, "oxygens_on_one_Si": 8, "O_O_bonds": 0}, "structure_from_the_learned_potentials": {"cell_angstrom": [10.5, 10.5, 30.0], "elements": "O Si O O O O Si O O O Si O O O Si O O Si O Si O Si O O O Si O Si Si O Si Si O O O O Si O O O O O Si O O O O O Si Si Si Si O O O O O O O O Si O O Si Si Si O O Si O Si O Hf O O O Hf Hf Hf O O O Hf Hf O O O Hf Hf O O Hf O O O O Hf O O Hf Hf Hf O O O O O O Hf O Hf O O O O O Hf O Hf Hf O Hf O Hf O O O O O O Hf O Hf O O O O O Hf Hf O O O O Sn Mo O O O O Sn O Sn O O O O Sn O O Mo O Sn O O O O O Sn O", "tags": "10101111011001011011101010001011110111000010000100101010010000010110110022222221112212211212111112211222112221112121212121212121221122121211121111111111111111111111111111", "positions_angstrom": [[7.412, 2.47, 14.308], [9.276, 6.598, 8.873], [1.383, 10.342, 10.372], [2.996, 5.014, 5.156], [8.338, 3.148, 10.766], [9.531, 8.855, 14.375], [9.248, 4.068, 11.792], [10.346, 10.379, 12.441], [1.563, 6.036, 6.887], [8.432, 6.332, 10.231], [0.188, 0.692, 11.066], [9.256, 2.443, 7.441], [2.486, 1.594, 8.881], [6.313, 0.547, 19.402], [8.118, 1.306, 7.33], [9.226, 0.743, 10.348], [5.79, 5.872, 14.385], [5.619, 5.34, 8.427], [4.279, 7.78, 13.549], [2.85, 0.365, 9.903], [4.232, 5.875, 21.12], [3.418, 9.474, 7.41], [4.78, 3.118, 11.642], [8.483, 7.932, 8.355], [5.42, 1.059, 13.285], [4.455, 5.193, 5.859], [5.246, 6.572, 5.497], [1.819, 4.564, 6.224], [6.868, 0.96, 14.081], [4.248, 5.209, 7.517], [5.125, 1.535, 11.772], [1.101, 3.614, 10.285], [9.73, 3.318, 13.137], [0.045, 4.642, 10.994], [0.328, 7.123, 8.82], [6.407, 6.948, 12.054], [9.055, 9.495, 12.958], [2.624, 4.165, 10.494], [0.644, 3.569, 8.728], [4.739, 2.2, 7.573], [10.146, 8.079, 6.446], [4.772, 8.794, 6.835], [7.994, 6.757, 11.728], [6.522, 4.073, 7.908], [7.016, 1.912, 6.296], [3.622, 9.763, 9.013], [6.17, 6.789, 7.955], [6.528, 1.255, 11.032], [5.922, 2.996, 6.817], [5.887, 7.631, 6.582], [7.866, 1.648, 10.242], [8.675, 8.676, 6.929], [3.84, 0.757, 11.13], [8.685, 10.321, 6.978], [0.821, 2.204, 11.081], [0.257, 4.085, 6.121], [2.465, 3.141, 6.745], [1.48, 6.578, 14.089], [2.119, 8.528, 7.264], [7.323, 1.287, 8.744], [10.026, 3.853, 7.574], [3.101, 0.407, 6.677], [5.366, 3.873, 5.557], [5.194, 6.505, 13.026], [0.922, 7.451, 7.326], [5.674, 5.259, 15.886], [4.417, 4.258, 16.03], [9.201, 5.213, 7.974], [4.128, 4.46, 11.044], [5.142, 5.131, 9.952], [3.167, 1.871, 7.425], [7.318, 8.254, 6.092], [9.699, 2.34, 23.314], [8.344, 9.344, 24.774], [3.093, 5.84, 24.784], [8.343, 5.839, 24.776], [9.712, 5.839, 23.307], [7.042, 4.087, 24.413], [9.711, 9.341, 23.306], [6.436, 2.135, 17.439], [1.717, 5.859, 20.897], [4.132, 9.18, 21.117], [1.797, 7.589, 24.414], [7.048, 7.59, 24.406], [9.503, 5.759, 21.221], [8.285, 0.604, 22.824], [5.894, 2.342, 24.842], [7.289, 0.293, 17.345], [8.155, 7.546, 20.736], [3.035, 4.082, 22.833], [1.208, 0.983, 16.065], [1.789, 0.592, 24.421], [9.462, 3.208, 16.449], [6.652, 7.533, 19.344], [6.973, 5.742, 20.977], [8.428, 9.826, 18.838], [0.557, 6.651, 15.96], [0.641, 2.34, 24.844], [5.564, 4.087, 23.029], [2.734, 4.092, 20.713], [8.118, 3.969, 20.793], [4.459, 5.84, 23.312], [0.316, 4.087, 23.031], [5.904, 5.845, 24.834], [7.033, 9.314, 21.136], [2.043, 2.82, 17.192], [3.048, 7.592, 22.83], [5.563, 0.594, 23.03], [4.447, 2.341, 23.321], [9.438, 7.28, 19.148], [5.386, 2.354, 19.432], [4.13, 7.541, 19.078], [5.905, 9.338, 24.836], [6.866, 2.363, 20.876], [5.574, 7.592, 23.018], [8.74, 1.894, 18.719], [7.042, 0.593, 24.413], [0.961, 5.45, 17.526], [4.459, 9.342, 23.314], [0.1, 1.919, 17.721], [3.085, 2.343, 24.802], [0.198, 5.654, 19.532], [8.286, 4.081, 22.825], [5.536, 5.887, 19.544], [0.652, 5.843, 24.838], [1.131, 3.701, 19.643], [3.093, 9.343, 24.786], [0.183, 8.41, 16.885], [0.315, 0.594, 23.03], [3.034, 0.604, 22.835], [2.87, 7.572, 20.742], [3.878, 1.325, 18.391], [1.79, 4.087, 24.42], [8.336, 2.342, 24.793], [7.165, 4.595, 16.093], [0.326, 7.591, 23.021], [9.373, 2.324, 21.232], [8.299, 7.592, 22.82], [8.181, 0.648, 20.628], [5.603, 9.205, 19.764], [9.597, 9.362, 21.06], [0.651, 9.337, 24.837], [4.132, 2.612, 20.98], [6.743, 0.115, 15.441], [4.23, 8.011, 17.098], [2.407, 7.948, 13.412], [4.066, 1.454, 15.62], [3.846, 4.507, 18.948], [9.588, 5.672, 15.23], [9.023, 4.545, 18.997], [10.332, 9.116, 19.029], [8.711, 8.166, 12.071], [2.857, 4.656, 17.209], [2.843, 6.686, 16.427], [4.123, 5.558, 12.261], [8.405, 5.342, 12.482], [5.658, 9.343, 17.616], [8.724, 3.932, 14.716], [3.043, 9.632, 16.81], [0.741, 0.358, 18.704], [3.045, 0.986, 16.839], [2.005, 8.091, 11.794], [0.095, 9.939, 15.593], [9.268, 0.533, 16.594], [7.842, 0.033, 13.111], [5.528, 6.386, 17.078], [1.408, 8.009, 19.538], [1.794, 9.312, 14.355], [7.888, 3.503, 17.682], [6.457, 4.126, 19.055]]}, "structure_after_r2SCAN": {"cell_angstrom": [10.5, 10.5, 30.0], "elements": "O Si O O O O Si O O O Si O O O Si O O Si O Si O Si O O O Si O Si Si O Si Si O O O O Si O O O O O Si O O O O O Si Si Si Si O O O O O O O O Si O O Si Si Si O O Si O Si O Hf O O O Hf Hf Hf O O O Hf Hf O O O Hf Hf O O Hf O O O O Hf O O Hf Hf Hf O O O O O O Hf O Hf O O O O O Hf O Hf Hf O Hf O Hf O O O O O O Hf O Hf O O O O O Hf Hf O O O O Sn Mo O O O O Sn O Sn O O O O Sn O O Mo O Sn O O O O O Sn O", "tags": "10101111011001011011101010001011110111000010000100101010010000010110110022222221112212211212111112211222112221112121212121212121221122121211121111111111111111111111111111", "positions_angstrom": [[7.412, 2.195, 14.361], [9.276, 6.598, 8.873], [1.381, 10.293, 10.358], [2.996, 5.014, 5.156], [8.331, 3.107, 10.749], [9.498, 8.675, 14.302], [9.239, 3.996, 11.803], [10.318, 10.298, 12.416], [1.563, 6.036, 6.887], [8.394, 6.279, 10.194], [0.174, 0.628, 11.057], [9.256, 2.443, 7.441], [2.486, 1.594, 8.881], [6.316, 0.055, 19.404], [8.118, 1.306, 7.33], [9.219, 0.697, 10.329], [5.79, 5.551, 14.377], [5.619, 5.34, 8.427], [4.291, 7.572, 13.71], [2.838, 0.354, 9.903], [4.209, 5.36, 21.15], [3.418, 9.474, 7.41], [4.809, 3.06, 11.654], [8.483, 7.932, 8.355], [5.395, 0.924, 13.282], [4.455, 5.193, 5.859], [5.246, 6.572, 5.497], [1.819, 4.564, 6.224], [6.824, 0.712, 14.094], [4.248, 5.209, 7.517], [5.126, 1.468, 11.788], [1.101, 3.559, 10.29], [9.674, 3.163, 13.114], [0.057, 4.571, 11.035], [0.328, 7.123, 8.82], [6.41, 6.841, 12.134], [9.046, 9.376, 12.915], [2.634, 4.087, 10.498], [0.644, 3.569, 8.728], [4.739, 2.2, 7.573], [10.146, 8.079, 6.446], [4.772, 8.794, 6.835], [7.982, 6.671, 11.713], [6.522, 4.073, 7.908], [7.016, 1.912, 6.296], [3.622, 9.763, 9.013], [6.17, 6.789, 7.955], [6.53, 1.198, 11.042], [5.922, 2.996, 6.817], [5.887, 7.631, 6.582], [7.86, 1.606, 10.249], [8.675, 8.676, 6.929], [3.82, 0.734, 11.134], [8.685, 10.321, 6.978], [0.812, 2.139, 11.067], [0.257, 4.085, 6.121], [2.465, 3.141, 6.745], [1.485, 6.379, 14.136], [2.119, 8.528, 7.264], [7.323, 1.287, 8.744], [10.026, 3.853, 7.574], [3.101, 0.407, 6.677], [5.366, 3.873, 5.557], [5.207, 6.338, 13.094], [0.922, 7.451, 7.326], [5.662, 4.882, 15.856], [4.41, 3.868, 15.972], [9.201, 5.213, 7.974], [4.138, 4.39, 11.043], [5.132, 5.09, 9.946], [3.167, 1.871, 7.425], [7.318, 8.254, 6.092], [9.681, 1.844, 23.332], [8.326, 8.848, 24.792], [3.076, 5.344, 24.802], [8.326, 5.344, 24.793], [9.694, 5.343, 23.325], [7.025, 3.592, 24.431], [9.694, 8.846, 23.323], [6.359, 1.667, 17.442], [1.71, 5.442, 20.7], [4.22, 8.682, 21.15], [1.779, 7.094, 24.432], [7.031, 7.095, 24.423], [9.485, 5.224, 21.226], [8.268, 0.108, 22.842], [5.876, 1.846, 24.86], [7.28, -0.153, 17.339], [8.194, 7.053, 20.745], [3.018, 3.587, 22.851], [1.182, 0.613, 16.134], [1.772, 0.096, 24.439], [9.438, 2.81, 16.486], [6.708, 7.018, 19.348], [6.958, 5.256, 21.019], [8.448, 9.347, 18.845], [0.624, 6.262, 16.025], [0.624, 1.844, 24.861], [5.547, 3.592, 23.047], [2.712, 3.628, 20.73], [8.053, 3.448, 20.828], [4.442, 5.345, 23.329], [0.298, 3.592, 23.049], [5.886, 5.35, 24.852], [7.056, 8.807, 21.141], [2.073, 2.409, 17.225], [3.03, 7.097, 22.847], [5.546, 0.098, 23.047], [4.43, 1.846, 23.338], [9.623, 6.834, 19.222], [5.356, 1.842, 19.473], [4.152, 7.06, 19.092], [5.887, 8.843, 24.853], [6.808, 1.848, 20.937], [5.557, 7.096, 23.035], [8.656, 1.449, 18.732], [7.025, 0.097, 24.43], [0.973, 4.986, 17.552], [4.441, 8.846, 23.331], [0.11, 1.596, 17.83], [3.068, 1.847, 24.82], [0.12, 5.038, 19.515], [8.269, 3.586, 22.843], [5.53, 5.4, 19.604], [0.635, 5.348, 24.856], [1.082, 3.139, 19.649], [3.075, 8.848, 24.803], [0.204, 8.023, 16.866], [0.298, 0.099, 23.048], [3.017, 0.108, 22.852], [2.882, 7.156, 20.76], [3.845, 0.816, 18.436], [1.773, 3.592, 24.438], [8.318, 1.846, 24.811], [7.15, 4.223, 16.117], [0.309, 7.095, 23.038], [9.342, 1.837, 21.234], [8.281, 7.097, 22.838], [8.159, 0.16, 20.654], [5.646, 8.698, 19.767], [9.586, 8.903, 21.09], [0.634, 8.842, 24.854], [4.091, 2.154, 20.982], [6.71, -0.197, 15.413], [4.226, 7.573, 17.119], [2.42, 7.737, 13.448], [4.057, 1.013, 15.687], [3.824, 4.044, 18.965], [9.632, 5.319, 15.281], [8.924, 4.057, 18.991], [10.371, 8.732, 19.109], [8.714, 8.082, 11.984], [2.892, 4.217, 17.213], [2.834, 6.235, 16.478], [4.108, 5.475, 12.267], [8.428, 5.28, 12.46], [5.684, 8.866, 17.603], [8.745, 3.607, 14.784], [3.028, 9.166, 16.807], [0.691, 0.005, 18.718], [3.012, 0.525, 16.877], [2.075, 7.872, 11.815], [0.063, 9.588, 15.63], [9.223, 0.148, 16.612], [7.794, -0.143, 13.067], [5.506, 5.971, 17.067], [1.599, 8.014, 19.664], [1.761, 9.121, 14.316], [7.797, 3.026, 17.672], [6.408, 3.623, 19.104]]}, "run_times": ["melt and quench of 2 cells with the learned potential PET-MAD, 64 runs (170 atoms): 3,435 to 5,877 s each on 4 vCPUs (AMD EPYC, Intel Xeon).", "r²SCAN relaxation, 128 runs (170 atoms): 149 to 1,060 s each on 16 vCPUs (AMD EPYC, Intel Xeon).", "HSE06 single point, 3 runs (170 atoms): 478 to 799 s each on 16 vCPUs (AMD EPYC, Intel Xeon)."]}